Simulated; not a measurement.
{"formula": "BaSF6", "space_group": "C2", "property": "spin–orbit splittings at the band edges", "method": {"name": "r²SCAN with spin–orbit coupling", "program": "dft", "known_error": "In our tests on 11 semiconductors with no atom heavier than tellurium, r²SCAN's split-off energies were typically 5% under the measured ones (in Carrier and Wei, arXiv:cond-mat/0403409), while its gaps are usually too narrow, and its spin splittings have had only one test against measurement (Sakano et al., arXiv:1205.3005)."}, "notes": ["The bands, and so the gap, were made self-consistent with spin–orbit coupling, with no atom moved.", "Coordinates of k are in the reciprocal axes of the conventional cell.", "The remaining notes are on the crystal's structure and ground state.", "The gap of a halide in r²SCAN is typically 25 to 35% too narrow, by our tests."], "caution": "The crystal's structure or ground state is in some doubt; see the notes after the results.", "values": {"r²SCAN_gap_without_the_coupling_eV": 4.78, "r²SCAN_gap_with_the_coupling_eV": 4.77, "valence_top_at": "near k = (0.6, 0, 0.18)", "conduction_bottom_at": "zone-boundary point k = (0, 0, 0.5)", "valence_spin_splitting_meV": 16, "conduction_spin_splitting_meV": 0, "conduction_spin_splitting_coefficient_α_eV_Å": "under 0.05"}, "structure": {"cell": {"a": 6.283, "b": 7.353, "c": 5.308, "beta": 100.02}, "sites": [["Ba", "2a", 0, 0, 0], ["S", "2b", 0, 0.5464, 0.5], ["F", "4c", 0.0593, 0.395, 0.7152], ["F", "4c", 0.1763, 0.7127, 0.8575], ["F", "4c", 0.2327, 0.0294, 0.5523]], "relaxed_in": "r²SCAN", "starting_structure": "a calculated one from the Alexandria database"}, "ground_state": {"method": "r²SCAN", "program": "dft", "energy_above_hull_meV_per_atom": 119, "magnetic_order": "none"}, "notes_on_the_results": {"notes": ["Without the coupling, neither edge is a threefold level that lies clear of the other bands, so no split-off energy is given.", "Spins at the valence edge: the band's two branches lie 16 meV apart, with their spins along [3 0 2]. The edge is a valley away from the k-points at which time reversal makes them meet, so it has no linear coefficient.", "Spins at the conduction edge: the band's two branches lie within 1 meV of each other. Near the zone-boundary point k = (0, 0, 0.5) they have no splitting that is linear in k, or one with a coefficient under 0.05 eV Å. The fit gives about 0.020, which is too small to be resolved here.", "The remaining notes are on the crystal's structure and ground state.", "The crystal's relaxation moved far from the starting structure."]}, "run_times": {"this_property": ["r²SCAN+SOC single point with band energies (8 atoms, 81 k-points, with a search for the band edges over many further k-points): 12 s on 16 vCPUs (AMD EPYC)."]}}